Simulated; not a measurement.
{"formula": "Ca2Rh2Ge", "space_group": "C2/c", "property": "plasma frequency and Fermi velocity", "method": {"name": "r²SCAN", "program": "The DFT code and BoltzTraP2 26.3.1", "known_error": "In our tests on 28 metals, its plasma frequencies missed the measured ones by 13% in the median and were mostly too high, most of all in the magnets Fe and FeSn, at 1.7 and 2.6 times the measured."}, "notes": ["BoltzTraP2 interpolated the bands from 753 irreducible k-points. The sums over the Fermi surface are at 300 K, without spin–orbit coupling. The plasma frequency is Drude's, unscreened. All electrons are taken to have one mean free path λ, which isn't calculated. Correlations that make electrons heavier are left out."], "values": {"plasma_frequency_eV": 2.5, "rms_fermi_velocity_1e5_m_per_s": 3.47, "resistivity_times_mean_free_path_1e-16_ohm_m2": 29.2, "lowest_plasma_frequency_eV": 1.95, "highest_plasma_frequency_eV": 3.3, "resistivity_times_mean_free_path_along_best_axis_1e-16_ohm_m2": 17.6, "resistivity_times_mean_free_path_along_worst_axis_1e-16_ohm_m2": 44.9}, "structure": {"cell": {"a": 9.867, "b": 5.689, "c": 7.483, "beta": 102.51}, "sites": [["Ca", "8f", 0.146, 0.1355, 0.1431], ["Rh", "8f", 0.132, 0.3594, 0.509], ["Ge", "4e", 0, 0.5934, 0.25]], "relaxed_in": "r²SCAN", "starting_structure": "a calculated one from the Open Quantum Materials Database"}, "ground_state": {"method": "r²SCAN", "program": "dft", "energy_above_hull_meV_per_atom": 0, "magnetic_order": "none"}, "notes_on_the_results": {"notes": ["The plasma frequency is 3.30 eV at 9° from [10−1], 2.02 at 7° from [101] and 1.95 along b, with a root mean square of 2.50. On their own k-mesh, these sums have 0.41 states per eV and atom at the Fermi level.", "The resistivity times λ is 17.6 × 10⁻¹⁶ Ω m² at 9° from [10−1], 41.8 at 7° from [101] and 44.9 along b, with a harmonic mean of 29.2."]}, "run_times": {"this_property": ["r²SCAN single point with band energies, 5 runs (10 atoms, 240 k-points): from 14 s (bands at 114 k-points) to 27 s (bands at 753 k-points) on 16 vCPUs (AMD EPYC), summing to 1.7 min.", "BoltzTraP2, band interpolation and Boltzmann transport, 3 runs (10 atoms, 4 bands): from 4 s (114 irreducible k-points) to 6 s (753 irreducible k-points) on 4 vCPUs (AMD EPYC), summing to 15 s.", "Together these used 28 vCPU-minutes."]}}